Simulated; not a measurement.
{"material": "amorphous Ge₀.₇Hf₀.₃O₂ on 4H-SiC", "family": "amorphous insulators on GaN and silicon carbide", "design": {"channel": "4H-SiC", "host": "Ge", "guest": "Hf", "share": 0.3, "nitrogen": 0}, "what": "one periodic stack of amorphous Ge₀.₇Hf₀.₃O₂ and 4H-SiC(0001), with two interfaces", "formula": "Hf10C120Ge24H24O80Si120", "method": "Quenched from the melt with the learned potential PET-MAD, and partly relaxed in r²SCAN with the channel's inner planes held. The barriers use this stack's line-up, HSE06 edges for the channel, and dielectric-dependent PBE0 edges for the vibrating glass. The channel is two mirrored halves, whose backs are capped with hydrogen and face each other across a gap.", "check_against_measurements": {"summary": "Barriers for holes were compared with 18 photoemission values from three groups, mostly of simple oxides on GaN. A change of insulator within one group's values was 0.63 eV off, against 1.03 eV for predicting no change, but among the metal oxides alone it was hardly better than predicting no change. Barriers for electrons failed the same check (1.6 eV off, no better than no change), and oxynitrides, the interface's own dipole and the other properties are unchecked.", "properties": {"barrier for holes": {"bar": "missed, with an error in a change of 0.63 eV, where 0.5 was allowed and predicting no change gives 1.03", "least_change_taken_as_resolved": "0.65 eV"}}, "failed": {"barrier for electrons": "an error in a change of 1.63 eV, against a bar of 0.50 and 1.60 for predicting no change"}}, "known_limit": "Against 12 measured cases on GaN and SiC, ten of this method's conduction edges were within about 0.8 eV, as often high as low. MgO's was about 3 eV too low, and that of an oxide of Al and Ti 1.5 eV too high. So a change in the barrier for electrons between insulators was no better than predicting none.", "caveats": ["By our own rule, a cell is partly crystallised if its cations' strongest Bragg peak is over half a perfect crystal's. Glassy ones have 0.15 to 0.4 of it, and some lie between.", "The hybrid's gaps of these glasses can miss those of real films by about 2 eV either way. Silica's is 9.9 eV against a measured 8.9 (Afanas'ev and Stesmans, 2000), and MgO's barriers on GaN are 2.3 eV for holes and 0.1 for electrons, against a measured 1.2 and 2.8 (Supardan and colleagues, 2019)."], "quench_ps": 13.8, "partly_crystallised": false, "strongest_bragg_peak_of_the_cations": 0.215, "barriers_ev": {"electrons": -0.14, "holes": 3.588}, "r2scan_gap_at_one_k_point_ev": 1.346, "largest_force_left_ev_angstrom": 0.099, "structure_from_learned_potential": {"lattice_angstrom": [[9.228, 5.328, 0.0], [-9.228, 5.328, 0.0], [0.0, 0.0, 46.361]], "sites_fractional": [["Si", 0.9994, 0.5028, 0.5911], ["Si", 0.1702, 0.8395, 0.5925], ["Si", 0.0021, 0.0131, 0.5927], ["Si", 0.1662, 0.3386, 0.5904], ["Si", 0.3363, 0.6656, 0.5907], ["Si", 0.3329, 0.1702, 0.589], ["Si", 0.498, 0.5005, 0.5898], ["Si", 0.6694, 0.8381, 0.5891], ["Si", 0.5014, 0.0003, 0.5898], ["Si", 0.6636, 0.3346, 0.5916], ["Si", 0.8335, 0.669, 0.5928], ["Si", 0.8298, 0.1672, 0.5912], ["C", 0.1687, 0.6713, 0.5788], ["C", 0.3342, 0.0022, 0.5776], ["C", 0.1678, 0.172, 0.5769], ["C", 0.3331, 0.5007, 0.5763], ["C", 0.4999, 0.8337, 0.5765], ["C", 0.4998, 0.3355, 0.5767], ["C", 0.6676, 0.6682, 0.578], ["C", 0.8358, 0.0051, 0.5767], ["C", 0.6658, 0.1694, 0.5773], ["C", 0.8322, 0.5021, 0.5783], ["C", 0.0016, 0.8396, 0.5801], ["C", 0.9972, 0.3346, 0.5779], ["Si", 0.1671, 0.6679, 0.5374], ["Si", 0.3332, 0.9998, 0.5367], ["Si", 0.1664, 0.1675, 0.5366], ["Si", 0.3332, 0.4999, 0.5363], ["Si", 0.4998, 0.8332, 0.5364], ["Si", 0.5, 0.3337, 0.5364], ["Si", 0.6671, 0.6668, 0.537], ["Si", 0.8343, 0.0013, 0.5366], ["Si", 0.6668, 0.1673, 0.5368], ["Si", 0.8329, 0.5003, 0.5373], ["Si", 0.0002, 0.8345, 0.5379], ["Si", 0.999, 0.3331, 0.537], ["C", 0.1667, 0.5, 0.5233], ["C", 0.3333, 0.8333, 0.5233], ["C", 0.1667, 1.0, 0.5233], ["C", 0.3333, 0.3333, 0.5233], ["C", 0.5, 0.6667, 0.5233], ["C", 0.5, 0.1667, 0.5233], ["C", 0.6667, 0.5, 0.5233], ["C", 0.8333, 0.8333, 0.5233], ["C", 0.6667, 1.0, 0.5233], ["C", 0.8333, 0.3333, 0.5233], ["C", 0.0, 0.6667, 0.5233], ["C", 0.0, 0.1667, 0.5233], ["Si", 0.1667, 0.5, 0.4825], ["Si", 0.3333, 0.8333, 0.4825], ["Si", 0.1667, 1.0, 0.4825], ["Si", 0.3333, 0.3333, 0.4825], ["Si", 0.5, 0.6667, 0.4825], ["Si", 0.5, 0.1667, 0.4825], ["Si", 0.6667, 0.5, 0.4825], ["Si", 0.8333, 0.8333, 0.4825], ["Si", 0.6667, 1.0, 0.4825], ["Si", 0.8333, 0.3333, 0.4825], ["Si", 0.0, 0.6667, 0.4825], ["Si", 0.0, 0.1667, 0.4825], ["C", 0.1667, 0.6667, 0.4689], ["C", 0.3333, 0.0, 0.4689], ["C", 0.1667, 0.1667, 0.4689], ["C", 0.3333, 0.5, 0.4689], ["C", 0.5, 0.8333, 0.4689], ["C", 0.5, 0.3333, 0.4689], ["C", 0.6667, 0.6667, 0.4689], ["C", 0.8333, 0.0, 0.4689], ["C", 0.6667, 0.1667, 0.4689], ["C", 0.8333, 0.5, 0.4689], ["C", 0.0, 0.8333, 0.4689], ["C", 0.0, 0.3333, 0.4689], ["Si", 0.1667, 0.6667, 0.4282], ["Si", 0.3333, 0.0, 0.4282], ["Si", 0.1667, 0.1667, 0.4282], ["Si", 0.3333, 0.5, 0.4282], ["Si", 0.5, 0.8333, 0.4282], ["Si", 0.5, 0.3333, 0.4282], ["Si", 0.6667, 0.6667, 0.4282], ["Si", 0.8333, 0.0, 0.4282], ["Si", 0.6667, 0.1667, 0.4282], ["Si", 0.8333, 0.5, 0.4282], ["Si", 0.0, 0.8333, 0.4282], ["Si", 0.0, 0.3333, 0.4282], ["C", 1.0, 0.5, 0.4147], ["C", 0.1667, 0.8333, 0.4147], ["C", 0.0, 0.0, 0.4147], ["C", 0.1667, 0.3333, 0.4147], ["C", 0.3333, 0.6667, 0.4147], ["C", 0.3333, 0.1667, 0.4147], ["C", 0.5, 0.5, 0.4147], ["C", 0.6667, 0.8333, 0.4147], ["C", 0.5, 1.0, 0.4147], ["C", 0.6667, 0.3333, 0.4147], ["C", 0.8333, 0.6667, 0.4147], ["C", 0.8333, 0.1667, 0.4147], ["Si", 1.0, 0.5, 0.3739], ["Si", 0.1667, 0.8333, 0.3739], ["Si", 0.0, 0.0, 0.3739], ["Si", 0.1667, 0.3333, 0.3739], ["Si", 0.3333, 0.6667, 0.3739], ["Si", 0.3333, 0.1667, 0.3739], ["Si", 0.5, 0.5, 0.3739], ["Si", 0.6667, 0.8333, 0.3739], ["Si", 0.5, 1.0, 0.3739], ["Si", 0.6667, 0.3333, 0.3739], ["Si", 0.8333, 0.6667, 0.3739], ["Si", 0.8333, 0.1667, 0.3739], ["C", 0.1667, 0.6667, 0.3603], ["C", 0.3333, 0.0, 0.3603], ["C", 0.1667, 0.1667, 0.3603], ["C", 0.3333, 0.5, 0.3603], ["C", 0.5, 0.8333, 0.3603], ["C", 0.5, 0.3333, 0.3603], ["C", 0.6667, 0.6667, 0.3603], ["C", 0.8333, 0.0, 0.3603], ["C", 0.6667, 0.1667, 0.3603], ["C", 0.8333, 0.5, 0.3603], ["C", 0.0, 0.8333, 0.3603], ["C", 0.0, 0.3333, 0.3603], ["H", 0.1667, 0.6667, 0.3372], ["H", 0.3333, 0.0, 0.3372], ["H", 0.1667, 0.1667, 0.3372], ["H", 0.3333, 0.5, 0.3372], ["H", 0.5, 0.8333, 0.3372], ["H", 0.5, 0.3333, 0.3372], ["H", 0.6667, 0.6667, 0.3372], ["H", 0.8333, 0.0, 0.3372], ["H", 0.6667, 0.1667, 0.3372], ["H", 0.8333, 0.5, 0.3372], ["H", 0.0, 0.8333, 0.3372], ["H", 0.0, 0.3333, 0.3372], ["Si", 0.0087, 0.504, 0.0007], ["Si", 0.1708, 0.8316, 0.9986], ["Si", 0.9971, 0.9986, 0.9981], ["Si", 0.1619, 0.3347, 0.9978], ["Si", 0.3374, 0.6717, 0.0001], ["Si", 0.3306, 0.1658, 0.0008], ["Si", 0.4994, 0.5003, 0.9999], ["Si", 0.6667, 0.8378, 0.9994], ["Si", 0.5016, 0.0033, 0.0008], ["Si", 0.6645, 0.3333, 0.0003], ["Si", 0.8376, 0.6627, 0.9966], ["Si", 0.8348, 0.1707, 0.0006], ["C", 0.171, 0.669, 0.0144], ["C", 0.333, 0.0004, 0.0135], ["C", 0.1635, 0.1672, 0.0124], ["C", 0.3324, 0.501, 0.0124], ["C", 0.5018, 0.8357, 0.0142], ["C", 0.4989, 0.3341, 0.0145], ["C", 0.6703, 0.6689, 0.0112], ["C", 0.8331, 0.0017, 0.0134], ["C", 0.6675, 0.1692, 0.0139], ["C", 0.8359, 0.4992, 0.0126], ["C", 0.0012, 0.8322, 0.0114], ["C", 0.0003, 0.335, 0.0143], ["Si", 0.1675, 0.6672, 0.0545], ["Si", 0.3328, 0.9997, 0.0541], ["Si", 0.1656, 0.1668, 0.0535], ["Si", 0.3327, 0.4998, 0.0537], ["Si", 0.5003, 0.8336, 0.0545], ["Si", 0.4997, 0.3334, 0.0546], ["Si", 0.668, 0.6674, 0.0532], ["Si", 0.8333, 0.0002, 0.054], ["Si", 0.6669, 0.1673, 0.0544], ["Si", 0.8339, 0.5001, 0.0538], ["Si", 0.0, 0.8329, 0.053], ["Si", 0.0003, 0.3336, 0.0544], ["C", 0.1667, 0.5, 0.0678], ["C", 0.3333, 0.8333, 0.0678], ["C", 0.1667, 1.0, 0.0678], ["C", 0.3333, 0.3333, 0.0678], ["C", 0.5, 0.6667, 0.0678], ["C", 0.5, 0.1667, 0.0678], ["C", 0.6667, 0.5, 0.0678], ["C", 0.8333, 0.8333, 0.0678], ["C", 0.6667, 1.0, 0.0678], ["C", 0.8333, 0.3333, 0.0678], ["C", 0.0, 0.6667, 0.0678], ["C", 0.0, 0.1667, 0.0678], ["Si", 0.1667, 0.5, 0.1086], ["Si", 0.3333, 0.8333, 0.1086], ["Si", 0.1667, 1.0, 0.1086], ["Si", 0.3333, 0.3333, 0.1086], ["Si", 0.5, 0.6667, 0.1086], ["Si", 0.5, 0.1667, 0.1086], ["Si", 0.6667, 0.5, 0.1086], ["Si", 0.8333, 0.8333, 0.1086], ["Si", 0.6667, 1.0, 0.1086], ["Si", 0.8333, 0.3333, 0.1086], ["Si", 0.0, 0.6667, 0.1086], ["Si", 0.0, 0.1667, 0.1086], ["C", 0.1667, 0.6667, 0.1222], ["C", 0.3333, 0.0, 0.1222], ["C", 0.1667, 0.1667, 0.1222], ["C", 0.3333, 0.5, 0.1222], ["C", 0.5, 0.8333, 0.1222], ["C", 0.5, 0.3333, 0.1222], ["C", 0.6667, 0.6667, 0.1222], ["C", 0.8333, 0.0, 0.1222], ["C", 0.6667, 0.1667, 0.1222], ["C", 0.8333, 0.5, 0.1222], ["C", 0.0, 0.8333, 0.1222], ["C", 0.0, 0.3333, 0.1222], ["Si", 0.1667, 0.6667, 0.1629], ["Si", 0.3333, 0.0, 0.1629], ["Si", 0.1667, 0.1667, 0.1629], ["Si", 0.3333, 0.5, 0.1629], ["Si", 0.5, 0.8333, 0.1629], ["Si", 0.5, 0.3333, 0.1629], ["Si", 0.6667, 0.6667, 0.1629], ["Si", 0.8333, 0.0, 0.1629], ["Si", 0.6667, 0.1667, 0.1629], ["Si", 0.8333, 0.5, 0.1629], ["Si", 0.0, 0.8333, 0.1629], ["Si", 0.0, 0.3333, 0.1629], ["C", 1.0, 0.5, 0.1764], ["C", 0.1667, 0.8333, 0.1764], ["C", 0.0, 0.0, 0.1764], ["C", 0.1667, 0.3333, 0.1764], ["C", 0.3333, 0.6667, 0.1764], ["C", 0.3333, 0.1667, 0.1764], ["C", 0.5, 0.5, 0.1764], ["C", 0.6667, 0.8333, 0.1764], ["C", 0.5, 1.0, 0.1764], ["C", 0.6667, 0.3333, 0.1764], ["C", 0.8333, 0.6667, 0.1764], ["C", 0.8333, 0.1667, 0.1764], ["Si", 1.0, 0.5, 0.2172], ["Si", 0.1667, 0.8333, 0.2172], ["Si", 0.0, 0.0, 0.2172], ["Si", 0.1667, 0.3333, 0.2172], ["Si", 0.3333, 0.6667, 0.2172], ["Si", 0.3333, 0.1667, 0.2172], ["Si", 0.5, 0.5, 0.2172], ["Si", 0.6667, 0.8333, 0.2172], ["Si", 0.5, 1.0, 0.2172], ["Si", 0.6667, 0.3333, 0.2172], ["Si", 0.8333, 0.6667, 0.2172], ["Si", 0.8333, 0.1667, 0.2172], ["C", 0.1667, 0.6667, 0.2308], ["C", 0.3333, 0.0, 0.2308], ["C", 0.1667, 0.1667, 0.2308], ["C", 0.3333, 0.5, 0.2308], ["C", 0.5, 0.8333, 0.2308], ["C", 0.5, 0.3333, 0.2308], ["C", 0.6667, 0.6667, 0.2308], ["C", 0.8333, 0.0, 0.2308], ["C", 0.6667, 0.1667, 0.2308], ["C", 0.8333, 0.5, 0.2308], ["C", 0.0, 0.8333, 0.2308], ["C", 0.0, 0.3333, 0.2308], ["H", 0.1667, 0.6667, 0.2539], ["H", 0.3333, 0.0, 0.2539], ["H", 0.1667, 0.1667, 0.2539], ["H", 0.3333, 0.5, 0.2539], ["H", 0.5, 0.8333, 0.2539], ["H", 0.5, 0.3333, 0.2539], ["H", 0.6667, 0.6667, 0.2539], ["H", 0.8333, 0.0, 0.2539], ["H", 0.6667, 0.1667, 0.2539], ["H", 0.8333, 0.5, 0.2539], ["H", 0.0, 0.8333, 0.2539], ["H", 0.0, 0.3333, 0.2539], ["O", 0.6877, 0.5456, 0.8133], ["Hf", 0.9577, 0.2901, 0.719], ["Ge", 0.8207, 0.6588, 0.6654], ["O", 0.8661, 0.3928, 0.9254], ["Hf", 0.9794, 0.6475, 0.7281], ["O", 0.6517, 0.5113, 0.6742], ["O", 0.6443, 0.3306, 0.9649], ["O", 0.9837, 0.3129, 0.6748], ["O", 0.7877, 0.6311, 0.7198], ["O", 0.0493, 0.6857, 0.917], ["O", 0.5128, 0.6186, 0.9002], ["O", 0.4914, 0.8897, 0.7751], ["O", 0.2701, 0.229, 0.7517], ["O", 0.7556, 0.5695, 0.9053], ["O", 0.3307, 0.1676, 0.625], ["O", 0.1477, 0.0384, 0.6722], ["Hf", 0.0659, 0.6561, 0.8006], ["O", 0.3284, 0.3515, 0.666], ["Ge", 0.326, 0.9012, 0.7717], ["O", 0.9645, 0.6335, 0.6791], ["O", 0.479, 0.6299, 0.8115], ["O", 0.8342, 0.3867, 0.7237], ["O", 0.4871, 0.4859, 0.6254], ["Ge", 0.3272, 0.5753, 0.8871], ["Ge", 0.8155, 0.9937, 0.8142], ["O", 0.3949, 0.7633, 0.7122], ["O", 0.3536, 0.696, 0.9644], ["Ge", 0.04, 0.3146, 0.8032], ["Ge", 0.6583, 0.9904, 0.6415], ["O", 0.834, 0.6661, 0.6278], ["O", 0.5297, 0.4175, 0.8607], ["Ge", 0.9964, 0.9455, 0.6981], ["O", 0.8709, 0.8678, 0.8099], ["O", 0.2622, 0.5536, 0.6754], ["Hf", 0.6599, 0.8333, 0.8822], ["O", 0.7045, 0.1238, 0.7322], ["Ge", 0.6006, 0.5117, 0.7201], ["O", 0.7113, 0.7106, 0.858], ["Hf", 0.8563, 0.0222, 0.9343], ["O", 0.4217, 0.7447, 0.8656], ["Ge", 0.3555, 0.1702, 0.7759], ["O", 0.9723, 0.2137, 0.9172], ["O", 0.1837, 0.8189, 0.9642], ["O", 0.5108, 0.0091, 0.9658], ["Ge", 0.2727, 0.0153, 0.6501], ["O", 0.3367, 0.1723, 0.9653], ["Hf", 0.0653, 0.5226, 0.6657], ["O", 0.8971, 0.6019, 0.7711], ["Ge", 0.8168, 0.7094, 0.8309], ["O", 0.6409, 0.3302, 0.6264], ["O", 0.6763, 0.8541, 0.7277], ["Ge", 0.2252, 0.3634, 0.7589], ["O", 0.017, 0.0564, 0.6269], ["O", 0.2861, 0.4534, 0.8587], ["O", 0.841, 0.6412, 0.9616], ["O", 0.5487, 0.698, 0.6648], ["Ge", 0.6487, 0.9606, 0.7525], ["O", 0.6789, 0.8562, 0.6237], ["O", 0.844, 0.1822, 0.9652], ["O", 0.3029, 0.5527, 0.7566], ["Hf", 0.4212, 0.4372, 0.8288], ["Ge", 0.6462, 0.2567, 0.7371], ["O", 0.5555, 0.3226, 0.7137], ["Ge", 0.3916, 0.5471, 0.6507], ["O", 0.6397, 0.9452, 0.9165], ["O", 0.5067, 0.9918, 0.6252], ["O", 0.0945, 0.5413, 0.7139], ["O", 0.9752, 0.7025, 0.8318], ["Ge", 0.5768, 0.4858, 0.895], ["O", 0.1799, 0.3635, 0.7191], ["Hf", 0.5047, 0.3201, 0.6569], ["O", 0.6582, 0.856, 0.9638], ["Ge", 0.8778, 0.5623, 0.9305], ["O", 0.6813, 0.3154, 0.7736], ["O", 0.2811, 0.7846, 0.8085], ["O", 0.1642, 0.3504, 0.6255], ["O", 0.4434, 0.0952, 0.7527], ["O", 0.1868, 0.8569, 0.6291], ["Ge", 0.1994, 0.7037, 0.9367], ["O", 0.7793, 0.0253, 0.7792], ["O", 0.4766, 0.5693, 0.7119], ["O", 0.0228, 0.2876, 0.764], ["Ge", 0.5601, 0.7953, 0.6963], ["O", 0.3638, 0.8258, 0.9191], ["Ge", 0.9892, 0.3435, 0.9429], ["O", 0.2214, 0.3534, 0.8003], ["O", 0.6452, 0.9727, 0.6784], ["O", 0.0403, 0.5156, 0.9653], ["O", 0.0039, 0.5083, 0.626], ["O", 0.9435, 0.1672, 0.8256], ["Hf", 0.4571, 0.785, 0.8238], ["O", 0.0577, 0.8629, 0.7214], ["O", 0.4698, 0.3276, 0.9147], ["O", 0.1405, 0.3391, 0.9633], ["Ge", 0.7065, 0.4892, 0.7794], ["O", 0.2456, 0.9932, 0.7893], ["O", 0.8509, 0.9208, 0.8981], ["Hf", 0.1045, 0.2094, 0.6587], ["O", 0.8509, 0.8292, 0.6758], ["O", 0.9769, 0.9929, 0.9635], ["Ge", 0.4863, 0.3252, 0.9514], ["O", 0.1663, 0.7459, 0.7586], ["O", 0.3425, 0.6481, 0.6254], ["Ge", 0.2921, 0.5684, 0.7177], ["O", 0.579, 0.5024, 0.7585], ["O", 0.4946, 0.4848, 0.9646], ["O", 0.6661, 0.9339, 0.8382], ["O", 0.0203, 0.4612, 0.8105], ["O", 0.4375, 0.2928, 0.8031], ["O", 0.8085, 0.1513, 0.6268], ["Ge", 0.5043, 0.8702, 0.9446], ["O", 0.9814, 0.1028, 0.6996], ["O", 0.4285, 0.1117, 0.6702], ["O", 0.2014, 0.5446, 0.9138]]}, "structure_after_r2scan": {"lattice_angstrom": [[9.228, 5.328, 0.0], [-9.228, 5.328, 0.0], [0.0, 0.0, 46.361]], "sites_fractional": [["Si", 0.9981, 0.4995, 0.5915], ["Si", 0.1689, 0.8358, 0.5925], ["Si", 0.0001, 0.0084, 0.5926], ["Si", 0.1645, 0.3349, 0.5907], ["Si", 0.3352, 0.6625, 0.5913], ["Si", 0.3308, 0.1664, 0.5887], ["Si", 0.4973, 0.497, 0.5898], ["Si", 0.6674, 0.8345, 0.5895], ["Si", 0.4995, 0.9977, 0.5896], ["Si", 0.6625, 0.3311, 0.5911], ["Si", 0.8326, 0.6652, 0.5928], ["Si", 0.8283, 0.164, 0.5912], ["C", 0.1677, 0.668, 0.5791], ["C", 0.3326, 0.9993, 0.5775], ["C", 0.1659, 0.1689, 0.5771], ["C", 0.332, 0.498, 0.5767], ["C", 0.4983, 0.8308, 0.5768], ["C", 0.4982, 0.3322, 0.5767], ["C", 0.6666, 0.6656, 0.5783], ["C", 0.8338, 0.0014, 0.577], ["C", 0.6648, 0.1664, 0.5772], ["C", 0.8316, 0.4994, 0.5783], ["C", 0.0003, 0.8362, 0.5802], ["C", 0.9962, 0.3319, 0.5781], ["Si", 0.167, 0.6673, 0.5374], ["Si", 0.333, 0.9993, 0.5366], ["Si", 0.1661, 0.1672, 0.5366], ["Si", 0.333, 0.4995, 0.5364], ["Si", 0.4994, 0.8325, 0.5365], ["Si", 0.4996, 0.3331, 0.5363], ["Si", 0.6669, 0.6664, 0.537], ["Si", 0.8339, 0.0006, 0.5367], ["Si", 0.6667, 0.1668, 0.5366], ["Si", 0.8329, 0.4998, 0.5372], ["Si", 1.0, 0.8339, 0.5378], ["Si", 0.9987, 0.3326, 0.537], ["C", 0.1667, 0.5, 0.5233], ["C", 0.3333, 0.8333, 0.5233], ["C", 0.1667, 1.0, 0.5233], ["C", 0.3333, 0.3333, 0.5233], ["C", 0.5, 0.6667, 0.5233], ["C", 0.5, 0.1667, 0.5233], ["C", 0.6667, 0.5, 0.5233], ["C", 0.8333, 0.8333, 0.5233], ["C", 0.6667, 1.0, 0.5233], ["C", 0.8333, 0.3333, 0.5233], ["C", 0.0, 0.6667, 0.5233], ["C", 0.0, 0.1667, 0.5233], ["Si", 0.1667, 0.5, 0.4825], ["Si", 0.3333, 0.8333, 0.4825], ["Si", 0.1667, 1.0, 0.4825], ["Si", 0.3333, 0.3333, 0.4825], ["Si", 0.5, 0.6667, 0.4825], ["Si", 0.5, 0.1667, 0.4825], ["Si", 0.6667, 0.5, 0.4825], ["Si", 0.8333, 0.8333, 0.4825], ["Si", 0.6667, 1.0, 0.4825], ["Si", 0.8333, 0.3333, 0.4825], ["Si", 0.0, 0.6667, 0.4825], ["Si", 0.0, 0.1667, 0.4825], ["C", 0.1667, 0.6667, 0.4689], ["C", 0.3333, 0.0, 0.4689], ["C", 0.1667, 0.1667, 0.4689], ["C", 0.3333, 0.5, 0.4689], ["C", 0.5, 0.8333, 0.4689], ["C", 0.5, 0.3333, 0.4689], ["C", 0.6667, 0.6667, 0.4689], ["C", 0.8333, 0.0, 0.4689], ["C", 0.6667, 0.1667, 0.4689], ["C", 0.8333, 0.5, 0.4689], ["C", 0.0, 0.8333, 0.4689], ["C", 0.0, 0.3333, 0.4689], ["Si", 0.1667, 0.6667, 0.4282], ["Si", 0.3333, 0.0, 0.4282], ["Si", 0.1667, 0.1667, 0.4282], ["Si", 0.3333, 0.5, 0.4282], ["Si", 0.5, 0.8333, 0.4282], ["Si", 0.5, 0.3333, 0.4282], ["Si", 0.6667, 0.6667, 0.4282], ["Si", 0.8333, 0.0, 0.4282], ["Si", 0.6667, 0.1667, 0.4282], ["Si", 0.8333, 0.5, 0.4282], ["Si", 0.0, 0.8333, 0.4282], ["Si", 0.0, 0.3333, 0.4282], ["C", 1.0, 0.5, 0.4147], ["C", 0.1667, 0.8333, 0.4147], ["C", 0.0, 0.0, 0.4147], ["C", 0.1667, 0.3333, 0.4147], ["C", 0.3333, 0.6667, 0.4147], ["C", 0.3333, 0.1667, 0.4147], ["C", 0.5, 0.5, 0.4147], ["C", 0.6667, 0.8333, 0.4147], ["C", 0.5, 1.0, 0.4147], ["C", 0.6667, 0.3333, 0.4147], ["C", 0.8333, 0.6667, 0.4147], ["C", 0.8333, 0.1667, 0.4147], ["Si", 1.0, 0.5, 0.3739], ["Si", 0.1667, 0.8333, 0.3739], ["Si", 0.0, 0.0, 0.3739], ["Si", 0.1667, 0.3333, 0.3739], ["Si", 0.3333, 0.6667, 0.3739], ["Si", 0.3333, 0.1667, 0.3739], ["Si", 0.5, 0.5, 0.3739], ["Si", 0.6667, 0.8333, 0.3739], ["Si", 0.5, 1.0, 0.3739], ["Si", 0.6667, 0.3333, 0.3739], ["Si", 0.8333, 0.6667, 0.3739], ["Si", 0.8333, 0.1667, 0.3739], ["C", 0.1667, 0.6667, 0.3603], ["C", 0.3333, 0.0, 0.3603], ["C", 0.1667, 0.1667, 0.3603], ["C", 0.3333, 0.5, 0.3603], ["C", 0.5, 0.8333, 0.3603], ["C", 0.5, 0.3333, 0.3603], ["C", 0.6667, 0.6667, 0.3603], ["C", 0.8333, 0.0, 0.3603], ["C", 0.6667, 0.1667, 0.3603], ["C", 0.8333, 0.5, 0.3603], ["C", 0.0, 0.8333, 0.3603], ["C", 0.0, 0.3333, 0.3603], ["H", 0.1667, 0.6667, 0.3372], ["H", 0.3333, 0.0, 0.3372], ["H", 0.1667, 0.1667, 0.3372], ["H", 0.3333, 0.5, 0.3372], ["H", 0.5, 0.8333, 0.3372], ["H", 0.5, 0.3333, 0.3372], ["H", 0.6667, 0.6667, 0.3372], ["H", 0.8333, 0.0, 0.3372], ["H", 0.6667, 0.1667, 0.3372], ["H", 0.8333, 0.5, 0.3372], ["H", 0.0, 0.8333, 0.3372], ["H", 0.0, 0.3333, 0.3372], ["Si", 0.0088, 0.5029, 0.0011], ["Si", 0.1703, 0.8311, 0.9994], ["Si", 0.9968, 0.9967, 0.9987], ["Si", 0.1626, 0.3332, 0.9985], ["Si", 0.3367, 0.6697, 0.001], ["Si", 0.3301, 0.1637, 0.0013], ["Si", 0.4991, 0.4987, 0.0002], ["Si", 0.6663, 0.8359, 0.0], ["Si", 0.5015, 0.0019, 0.001], ["Si", 0.6648, 0.3319, 0.0007], ["Si", 0.8374, 0.6609, 0.9971], ["Si", 0.835, 0.1691, 0.0008], ["C", 0.1705, 0.6679, 0.0147], ["C", 0.3334, 0.9993, 0.0138], ["C", 0.1635, 0.1656, 0.0126], ["C", 0.3327, 0.4997, 0.0127], ["C", 0.5015, 0.8345, 0.0144], ["C", 0.4989, 0.3327, 0.0146], ["C", 0.67, 0.6673, 0.0113], ["C", 0.833, 0.0003, 0.0136], ["C", 0.6677, 0.1677, 0.0138], ["C", 0.836, 0.4977, 0.0127], ["C", 0.0008, 0.8309, 0.0118], ["C", 0.0005, 0.334, 0.0143], ["Si", 0.1674, 0.6669, 0.0547], ["Si", 0.333, 0.9995, 0.0543], ["Si", 0.1655, 0.1665, 0.0537], ["Si", 0.3327, 0.4995, 0.0539], ["Si", 0.5003, 0.8335, 0.0546], ["Si", 0.4997, 0.3331, 0.0546], ["Si", 0.6679, 0.6671, 0.0533], ["Si", 0.8332, 0.9999, 0.0541], ["Si", 0.6669, 0.167, 0.0544], ["Si", 0.8339, 0.4996, 0.0539], ["Si", 0.9999, 0.8326, 0.0533], ["Si", 0.0001, 0.3334, 0.0545], ["C", 0.1667, 0.5, 0.0678], ["C", 0.3333, 0.8333, 0.0678], ["C", 0.1667, 1.0, 0.0678], ["C", 0.3333, 0.3333, 0.0678], ["C", 0.5, 0.6667, 0.0678], ["C", 0.5, 0.1667, 0.0678], ["C", 0.6667, 0.5, 0.0678], ["C", 0.8333, 0.8333, 0.0678], ["C", 0.6667, 1.0, 0.0678], ["C", 0.8333, 0.3333, 0.0678], ["C", 0.0, 0.6667, 0.0678], ["C", 0.0, 0.1667, 0.0678], ["Si", 0.1667, 0.5, 0.1086], ["Si", 0.3333, 0.8333, 0.1086], ["Si", 0.1667, 1.0, 0.1086], ["Si", 0.3333, 0.3333, 0.1086], ["Si", 0.5, 0.6667, 0.1086], ["Si", 0.5, 0.1667, 0.1086], ["Si", 0.6667, 0.5, 0.1086], ["Si", 0.8333, 0.8333, 0.1086], ["Si", 0.6667, 1.0, 0.1086], ["Si", 0.8333, 0.3333, 0.1086], ["Si", 0.0, 0.6667, 0.1086], ["Si", 0.0, 0.1667, 0.1086], ["C", 0.1667, 0.6667, 0.1222], ["C", 0.3333, 0.0, 0.1222], ["C", 0.1667, 0.1667, 0.1222], ["C", 0.3333, 0.5, 0.1222], ["C", 0.5, 0.8333, 0.1222], ["C", 0.5, 0.3333, 0.1222], ["C", 0.6667, 0.6667, 0.1222], ["C", 0.8333, 0.0, 0.1222], ["C", 0.6667, 0.1667, 0.1222], ["C", 0.8333, 0.5, 0.1222], ["C", 0.0, 0.8333, 0.1222], ["C", 0.0, 0.3333, 0.1222], ["Si", 0.1667, 0.6667, 0.1629], ["Si", 0.3333, 0.0, 0.1629], ["Si", 0.1667, 0.1667, 0.1629], ["Si", 0.3333, 0.5, 0.1629], ["Si", 0.5, 0.8333, 0.1629], ["Si", 0.5, 0.3333, 0.1629], ["Si", 0.6667, 0.6667, 0.1629], ["Si", 0.8333, 0.0, 0.1629], ["Si", 0.6667, 0.1667, 0.1629], ["Si", 0.8333, 0.5, 0.1629], ["Si", 0.0, 0.8333, 0.1629], ["Si", 0.0, 0.3333, 0.1629], ["C", 1.0, 0.5, 0.1764], ["C", 0.1667, 0.8333, 0.1764], ["C", 0.0, 0.0, 0.1764], ["C", 0.1667, 0.3333, 0.1764], ["C", 0.3333, 0.6667, 0.1764], ["C", 0.3333, 0.1667, 0.1764], ["C", 0.5, 0.5, 0.1764], ["C", 0.6667, 0.8333, 0.1764], ["C", 0.5, 1.0, 0.1764], ["C", 0.6667, 0.3333, 0.1764], ["C", 0.8333, 0.6667, 0.1764], ["C", 0.8333, 0.1667, 0.1764], ["Si", 1.0, 0.5, 0.2172], ["Si", 0.1667, 0.8333, 0.2172], ["Si", 0.0, 0.0, 0.2172], ["Si", 0.1667, 0.3333, 0.2172], ["Si", 0.3333, 0.6667, 0.2172], ["Si", 0.3333, 0.1667, 0.2172], ["Si", 0.5, 0.5, 0.2172], ["Si", 0.6667, 0.8333, 0.2172], ["Si", 0.5, 1.0, 0.2172], ["Si", 0.6667, 0.3333, 0.2172], ["Si", 0.8333, 0.6667, 0.2172], ["Si", 0.8333, 0.1667, 0.2172], ["C", 0.1667, 0.6667, 0.2308], ["C", 0.3333, 0.0, 0.2308], ["C", 0.1667, 0.1667, 0.2308], ["C", 0.3333, 0.5, 0.2308], ["C", 0.5, 0.8333, 0.2308], ["C", 0.5, 0.3333, 0.2308], ["C", 0.6667, 0.6667, 0.2308], ["C", 0.8333, 0.0, 0.2308], ["C", 0.6667, 0.1667, 0.2308], ["C", 0.8333, 0.5, 0.2308], ["C", 0.0, 0.8333, 0.2308], ["C", 0.0, 0.3333, 0.2308], ["H", 0.1667, 0.6667, 0.2539], ["H", 0.3333, 0.0, 0.2539], ["H", 0.1667, 0.1667, 0.2539], ["H", 0.3333, 0.5, 0.2539], ["H", 0.5, 0.8333, 0.2539], ["H", 0.5, 0.3333, 0.2539], ["H", 0.6667, 0.6667, 0.2539], ["H", 0.8333, 0.0, 0.2539], ["H", 0.6667, 0.1667, 0.2539], ["H", 0.8333, 0.5, 0.2539], ["H", 0.0, 0.8333, 0.2539], ["H", 0.0, 0.3333, 0.2539], ["O", 0.6952, 0.5323, 0.816], ["Hf", 0.9567, 0.2728, 0.7195], ["Ge", 0.8191, 0.6425, 0.6652], ["O", 0.8685, 0.3853, 0.926], ["Hf", 0.9766, 0.6305, 0.7288], ["O", 0.6558, 0.4912, 0.6747], ["O", 0.6451, 0.3294, 0.9652], ["O", 0.9811, 0.2987, 0.6751], ["O", 0.7826, 0.6092, 0.7221], ["O", 0.0492, 0.6784, 0.918], ["O", 0.5097, 0.6034, 0.9012], ["O", 0.4931, 0.8687, 0.7754], ["O", 0.2683, 0.2085, 0.7534], ["O", 0.756, 0.5577, 0.9064], ["O", 0.3251, 0.1606, 0.6249], ["O", 0.1466, 0.0277, 0.6722], ["Hf", 0.0676, 0.6417, 0.8017], ["O", 0.3258, 0.3422, 0.6658], ["Ge", 0.327, 0.8808, 0.7726], ["O", 0.9609, 0.6155, 0.6799], ["O", 0.4725, 0.6038, 0.8143], ["O", 0.8339, 0.3684, 0.726], ["O", 0.4861, 0.4793, 0.6255], ["Ge", 0.3216, 0.5554, 0.8889], ["Ge", 0.8151, 0.9682, 0.8151], ["O", 0.3938, 0.7445, 0.7131], ["O", 0.3506, 0.6926, 0.9651], ["Ge", 0.0332, 0.2953, 0.8031], ["Ge", 0.6546, 0.9878, 0.6409], ["O", 0.8336, 0.6593, 0.6278], ["O", 0.5294, 0.4026, 0.8616], ["Ge", 0.9965, 0.9312, 0.698], ["O", 0.8913, 0.8592, 0.8168], ["O", 0.2599, 0.5397, 0.6762], ["Hf", 0.6583, 0.8187, 0.8838], ["O", 0.7088, 0.1077, 0.7359], ["Ge", 0.5953, 0.4922, 0.7241], ["O", 0.7122, 0.6901, 0.8613], ["Hf", 0.8546, 0.0164, 0.9353], ["O", 0.4121, 0.7211, 0.8662], ["Ge", 0.3522, 0.1485, 0.7777], ["O", 0.9751, 0.2056, 0.9175], ["O", 0.1829, 0.8187, 0.965], ["O", 0.5108, 0.0053, 0.9658], ["Ge", 0.2742, 0.0098, 0.6497], ["O", 0.336, 0.1686, 0.9659], ["Hf", 0.0637, 0.5076, 0.6657], ["O", 0.8998, 0.5873, 0.7725], ["Ge", 0.8229, 0.6908, 0.8351], ["O", 0.6404, 0.3234, 0.6259], ["O", 0.674, 0.8377, 0.7259], ["Ge", 0.2208, 0.3413, 0.7596], ["O", 0.0123, 0.0475, 0.6271], ["O", 0.2797, 0.4289, 0.8611], ["O", 0.8418, 0.6374, 0.9621], ["O", 0.5469, 0.6793, 0.6665], ["Ge", 0.6493, 0.9361, 0.753], ["O", 0.6718, 0.8493, 0.6245], ["O", 0.8468, 0.1793, 0.9652], ["O", 0.2977, 0.5309, 0.7576], ["Hf", 0.4096, 0.4104, 0.8313], ["Ge", 0.6492, 0.241, 0.7402], ["O", 0.5543, 0.3061, 0.7187], ["Ge", 0.3873, 0.536, 0.6506], ["O", 0.6347, 0.9339, 0.9163], ["O", 0.503, 0.9893, 0.6252], ["O", 0.0921, 0.5222, 0.7146], ["O", 0.9783, 0.6781, 0.8345], ["Ge", 0.5784, 0.4748, 0.8957], ["O", 0.177, 0.343, 0.7198], ["Hf", 0.5031, 0.3148, 0.6555], ["O", 0.6569, 0.8532, 0.9642], ["Ge", 0.8786, 0.5538, 0.9319], ["O", 0.6835, 0.3022, 0.7765], ["O", 0.2836, 0.7677, 0.8086], ["O", 0.162, 0.3441, 0.6261], ["O", 0.447, 0.0771, 0.7556], ["O", 0.1871, 0.8512, 0.6292], ["Ge", 0.1963, 0.6986, 0.9392], ["O", 0.7809, 0.9697, 0.7785], ["O", 0.4669, 0.537, 0.7134], ["O", 0.0173, 0.2656, 0.7642], ["Ge", 0.5577, 0.7895, 0.6951], ["O", 0.3581, 0.8164, 0.92], ["Ge", 0.9958, 0.3395, 0.9426], ["O", 0.2126, 0.3289, 0.8011], ["O", 0.6344, 0.9643, 0.6778], ["O", 0.0437, 0.5159, 0.9654], ["O", 0.0013, 0.5016, 0.6265], ["O", 0.9247, 0.1494, 0.8247], ["Hf", 0.4551, 0.7629, 0.8253], ["O", 0.0536, 0.8464, 0.7216], ["O", 0.4685, 0.3184, 0.9154], ["O", 0.1428, 0.3368, 0.9637], ["Ge", 0.7103, 0.4769, 0.782], ["O", 0.2426, 0.97, 0.7902], ["O", 0.8473, 0.9082, 0.8995], ["Hf", 0.1013, 0.1978, 0.6585], ["O", 0.8488, 0.8107, 0.6769], ["O", 0.9752, 0.9885, 0.964], ["Ge", 0.4854, 0.3209, 0.9522], ["O", 0.166, 0.7292, 0.7589], ["O", 0.3406, 0.6428, 0.6263], ["Ge", 0.2933, 0.5481, 0.7183], ["O", 0.5813, 0.4943, 0.7625], ["O", 0.4929, 0.4805, 0.9648], ["O", 0.6639, 0.9093, 0.8386], ["O", 0.0237, 0.447, 0.8108], ["O", 0.4309, 0.2668, 0.8057], ["O", 0.8068, 0.1473, 0.627], ["Ge", 0.5012, 0.8641, 0.9451], ["O", 0.9764, 0.0854, 0.7], ["O", 0.428, 0.1084, 0.6702], ["O", 0.1979, 0.5295, 0.9153]]}, "definitions": "The barrier for holes is the channel's valence edge less the insulator's, and that for electrons is the insulator's conduction edge less the channel's. By our own rule, the glass's valence edge passes over one filled level for every 20 anions, which in oxides usually puts it 0.2 to 0.7 eV under the highest, and with nitrogen can put it further. Its conduction edge passes over up to as many empty levels that are spread over fewer than ten atoms.", "run_times": ["r²SCAN and HSE06 on the channel's crystal (8 atoms): 8 s on 16 vCPUs (Intel Xeon).", "melt, quench and vibrations of the glass with PET-MAD, 6 runs (111 atoms): 2,242 to 2,909 s each on 4 vCPUs (AMD EPYC).", "r²SCAN relaxation of the glass in the DFT code, 6 runs (111 atoms): 162 to 898 s each on 16 vCPUs (AMD EPYC).", "levels of the glass in the DFT code, once with HSE06 and twice with dielectric-dependent PBE0, 6 runs (111 atoms): 508 to 974 s each on 16 vCPUs (AMD EPYC).", "melt and quench of the insulator on the channel with PET-MAD, 10 runs (282 atoms): 1,278 to 1,921 s each on 16 vCPUs (AMD EPYC).", "r²SCAN relaxation of the stack in the DFT code, 10 runs (378 atoms): 232 to 785 s each on 16 vCPUs (Intel Xeon)."]}